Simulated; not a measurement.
{"formula": "Ca2Pm3Tl4", "space_group": "P-3m1", "property": "core-level shift in X-ray photoemission", "of": {"line": "Tl 4f", "reference": "thallium, in space group 194"}, "method": {"name": "r²SCAN without spin–orbit coupling, with a core electron lifted to the Fermi level on one atom in a supercell of 36 atoms, and the valence electrons relaxed (ΔSCF). Our own script subtracts the reference crystal's result", "program": "VASP 6.6.1", "known_error": "In our tests on 43 lines of metals it missed the measured shifts by 0.3 eV on average, and Pd's and Pt's in intermetallics were about 0.6 too high."}, "notes": ["The sites of Tl are numbered as the structure lists them, and a value without a site is the mean over its atoms.", "A positive shift is a higher binding energy than the reference's. The initial-state part is from the level's depth in the ground state, and the screening part is positive where the hole is screened less well than in the reference. Satellites, vibrations and surfaces are left out.", "The level's depth is from the crystal's own cell, and the screening part from two runs of the supercell with the same settings, with the hole and without. There the hole's atom is a species of its own, and the others may have softer PAW files.", "The reference was calculated at its measured structure.", "The remaining notes are on the crystal's structure and ground state.", "Pm is calculated as trivalent, with its 4f electrons held in the core, so their moment and levels are left out. Its PAW file is pslibrary's, regenerated with an added f projector that was set by agreement with VASP.", "The ground state's values with spin–orbit coupling are our DFT code's without it, plus the changes that VASP finds in r²SCAN, since our DFT code can't add it with our PAW files that hold 4f electrons in the core."], "structure": {"cell": {"a": 5.41, "c": 10.563}, "sites": [["Ca", "2d", "1/3", "2/3", 0.2205], ["Pm", "1a", 0, 0, 0], ["Pm", "2d", "1/3", "2/3", 0.5902], ["Tl", "2c", 0, 0, 0.3506], ["Tl", "2d", "1/3", "2/3", 0.9039]], "relaxed_in": "r²SCAN", "starting_structure": "a calculated one from the Alexandria database"}, "values": {"binding_energy_from_the_fermi_level_eV": 117.55, "binding_energy_shift_eV": -0.25, "initial_state_part_eV": -0.02, "screening_part_eV": -0.23, "binding_energy_from_the_fermi_level_by_site_eV": {"Tl1": 117.5, "Tl2": 117.6}, "binding_energy_shift_by_site_eV": {"Tl1": -0.3, "Tl2": -0.2}, "initial_state_part_by_site_eV": {"Tl1": -0.12, "Tl2": 0.09}, "screening_part_by_site_eV": {"Tl1": -0.17, "Tl2": -0.29}, "counted_from": "the Fermi level", "reference_counted_from": "the Fermi level"}, "ground_state": {"method": "r²SCAN", "program": "our DFT code", "energy_above_hull_meV_per_atom": 54, "magnetic_order_without_4f_moments": "none"}, "run_times": {"this_property": ["VASP, r²SCAN ground state with its core levels, 2 runs: 33 s (2 atoms, 4,332 k-points) and 1.8 min (9 atoms, 405 k-points) on 16 vCPUs (AMD EPYC).", "VASP, r²SCAN ΔSCF core-level binding energy from a ground state and a core-hole run, 3 runs (36 atoms, 3×3×3 k-mesh): 3.4 to 5.2 min each on 16 vCPUs, summing to 14 min.", "Together these used 4.3 vCPU-hours.", "Its runs, timed or not, include those on its reference."]}}